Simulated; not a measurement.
{"formula": "PtCu2Sn8", "space_group": "C2/m", "property": "plasma frequency and Fermi velocity", "method": {"name": "r²SCAN", "program": "The DFT code and BoltzTraP2 26.3.1", "known_error": "In our tests on 28 metals, its plasma frequencies missed the measured ones by 13% in the median and were mostly too high, most of all in the magnets Fe and FeSn, at 1.7 and 2.6 times the measured."}, "notes": ["BoltzTraP2 interpolated the bands from 1692 irreducible k-points. The sums over the Fermi surface are at 300 K, without spin–orbit coupling. The plasma frequency is Drude's, unscreened. All electrons are taken to have one mean free path λ, which isn't calculated. Correlations that make electrons heavier are left out.", "The remaining notes are on the crystal's structure and ground state.", "r²SCAN puts grey tin, the reference for Sn, about 0.1 eV per atom too far below white tin, the metal (against the real difference in Mehl et al., arXiv:2010.07168). So a metal's formation energy can be about 0.1 eV too high for each Sn atom, as our fit to measured intermetallics also finds, with a wide scatter. That changes its energy above the hull only where elemental Sn is a competing phase."], "values": {"plasma_frequency_eV": 4.12, "rms_fermi_velocity_1e5_m_per_s": 7.19, "resistivity_times_mean_free_path_1e-16_ohm_m2": 22.0, "lowest_plasma_frequency_eV": 3.75, "highest_plasma_frequency_eV": 4.72, "resistivity_times_mean_free_path_along_best_axis_1e-16_ohm_m2": 17.8, "resistivity_times_mean_free_path_along_worst_axis_1e-16_ohm_m2": 25.4}, "structure": {"cell": {"a": 10.209, "b": 8.325, "c": 6.386, "beta": 100.37}, "sites": [["Pt", "2a", 0, 0, 0], ["Cu", "4i", 0.1116, 0, 0.4419], ["Sn", "4i", 0.2637, 0, 0.1404], ["Sn", "4i", 0.3374, 0, 0.7014], ["Sn", "8j", 0.0478, 0.2393, 0.7384]], "relaxed_in": "r²SCAN", "starting_structure": "a calculated one from the Alexandria database"}, "ground_state": {"method": "r²SCAN", "program": "dft", "energy_above_hull_meV_per_atom": 123, "magnetic_order": "none"}, "notes_on_the_results": {"notes": ["The plasma frequency is 4.72 eV along [10−1], 3.81 at 27° from [101] and 3.75 along b, with a root mean square of 4.12. On their own k-mesh, these sums have 0.30 states per eV and atom at the Fermi level.", "The resistivity times λ is 17.8 × 10⁻¹⁶ Ω m² at 7° from [10−1], 24.3 at 22° from the normal to the ab plane and 25.4 along b, with a harmonic mean of 22.0."]}, "run_times": {"this_property": ["r²SCAN single point with band energies, 8 runs (11 atoms, 180 k-points): from 19 s (bands at 88 k-points) to 63 s (bands at 846 k-points) on 16 vCPUs (Intel Xeon), summing to 4.7 min.", "BoltzTraP2, band interpolation and Boltzmann transport, 4 runs (11 atoms, 6 bands): from 5 s (88 irreducible k-points) to 16 s (1,692 irreducible k-points) on 4 vCPUs (AMD EPYC), summing to 33 s.", "Together these used 77 vCPU-minutes."]}}